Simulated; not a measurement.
{"formula": "CoMnAlO4", "space_group": "P4_122", "property": "magnetic ground state among collinear orders", "method": {"name": "r²SCAN+U (U = 2.3 eV on Co and 1.7 eV on Mn)", "program": "dft", "known_error": "On oxides and halides with a U in our tests, it told rightly whether a magnet has a net moment or is an antiferromagnet in 158 of 184, missed measured ordered moments by 0.3 μB on average, and gave an order to 10 of 11 that really have none. Its competing phases and elements may have used any of our builds. Put on one zero, their energies agreed within 0.13 meV per atom in nine of ten, but about one magnetic run in fifty ended in another state."}, "notes": ["The moments are spins alone, and a site's is that within a sphere whose radius is about 0.4 of its atom's shortest bond.", "A label such as O2 counts that element's sites, in the structure's order.", "In our tests on oxides, the gap in r²SCAN with a U missed measured ones by 0.5 eV on average, and was about as often too wide as too narrow."], "caution": "Some of these results are doubtful; see the notes after them.", "structure": {"cell": {"a": 5.731, "c": 8.635}, "sites": [["Co", "4c", 0.2484, 0.2484, 0.375], ["Mn", "4a", 0, 0.2575, 0], ["Al", "4b", 0.5, 0.2561, 0], ["O", "8d", 0.0379, 0.2567, 0.749], ["O", "8d", 0.2587, 0.4819, 0.9788]], "relaxed_in": "r²SCAN+U (U = 2.3 eV on Co and 1.7 eV on Mn)", "starting_structure": "a calculated one from the Open Quantum Materials Database"}, "values": {"magnetic_order": "ferrimagnetic", "kind_of_order_is_decided_in_this_method": true, "net_moment_μB_per_formula_unit": 1.0, "magnetisation_T": 0.16, "site_moments_μB": {"Co": -2.5, "Mn": 3.36, "O2": -0.05}, "list_of_orders": [{"order": "the ground state's order (spins opposed in none of the Mn–Mn pairs at 3.01 Å, all of the Co–Mn pairs at 3.35 Å, all at 3.41 Å and all at 3.54 Å)", "energy_meV_per_magnetic_atom": -37}, {"order": "spins opposed in none of the Mn–Mn pairs at 3.01 Å, 3/4 of the Co–Mn pairs at 3.35 Å, 3/4 at 3.41 Å and 3/4 at 3.54 Å", "energy_meV_per_magnetic_atom": -30}, {"order": "spins opposed in half of the Mn–Mn pairs at 3.01 Å, 3/4 of the Co–Mn pairs at 3.35 Å, 3/4 at 3.41 Å and 3/4 at 3.54 Å", "energy_meV_per_magnetic_atom": -29}, {"order": "spins opposed in all of the Mn–Mn pairs at 3.01 Å, half of the Co–Mn pairs at 3.35 Å, half at 3.41 Å and half at 3.54 Å", "energy_meV_per_magnetic_atom": -24}, {"order": "parallel spins", "energy_meV_per_magnetic_atom": 0}]}, "ground_state": {"method": "r²SCAN+U", "program": "dft", "energy_above_hull_meV_per_atom": 16}, "notes_on_the_results": {"notes": ["By their coarse meshes of k-points, the list's energies can be several meV off.", "Spins are parallel out to 3.00 Å, and opposed in all of the Co–Mn pairs at 3.35 Å and in all at 3.41 Å.", "This is the lowest state found from 31 collinear starts. The list's distances and energies, per Co or Mn atom, are from rougher runs with fewer k-points, on the structure relaxed from parallel spins. With the two compared states relaxed and with the full k-points, this state lies 37 meV per Co or Mn atom below parallel spins. The list leaves out further states, from −28 up.", "The electrons with a U may settle in several states, and this is the lowest that a search found in this cell."]}}